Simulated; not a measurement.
{"formula": "Fe3Ni2", "space_group": "P4/mmm", "property": "Bader charges", "method": {"name": "r²SCAN, with Bader's analysis of the density", "program": "our DFT code", "known_error": "In our tests on over 100 crystals, our DFT code's and VASP's mean charges of an element differed by 0.01 e in the median, and by about 0.3 e at most, in perchlorates, where our DFT code's match a calculation with all the electrons."}, "notes": ["Sites are numbered by element in the order of the structure's list, and are given only where an element's atoms differ by 0.05 e or more.", "A Bader charge is not an oxidation state: in a salt it's usually smaller, and in an alloy it also counts how the atoms share the space.", "Our own script averages the atoms' charges, and gives any maximum of the density on a bond between two like atoms of a non-metal or metalloid to those atoms.", "Electrons between the atoms, as in an electride, count as an atom's unless the density has a maximum there.", "The remaining notes are on the crystal's structure and ground state.", "r²SCAN puts the magnetic metals Cr, Fe and Co too low in energy beside many of their compounds, so one that has been made can seem unstable, most of all where that element is among its competing phases.", "r²SCAN can give a metal moments that are too large, or that the real one lacks, and can choose the wrong order."], "values": {"mean_charges_e": {"Fe": 0.22, "Ni": -0.32}, "charges_of_unlike_sites_e": {"Fe1": 0.32, "Fe2": 0.02, "Fe3": 0.32, "Fe4": 0.16}, "mean_basin_volumes_Å3": {"Fe": 11.1, "Ni": 11.6}}, "structure": {"cell": {"a": 2.504, "c": 18.058}, "sites": [["Fe", "1a", 0, 0, 0], ["Fe", "1d", 0.5, 0.5, 0.5], ["Fe", "2g", 0, 0, 0.1965], ["Fe", "2g", 0, 0, 0.3924], ["Ni", "2h", 0.5, 0.5, 0.0981], ["Ni", "2h", 0.5, 0.5, 0.2947]], "relaxed_in": "r²SCAN", "starting_structure": "a calculated one from the Materials Project"}, "ground_state": {"method": "r²SCAN", "program": "our DFT code", "energy_above_hull_meV_per_atom": 18, "magnetic_order": "ferromagnetic"}, "run_times": {"this_property": ["Our DFT code, r²SCAN single point with Bader charges (10 atoms, 784 k-points, spin-polarised): 73 s on 4 vCPUs (AMD EPYC)."]}}